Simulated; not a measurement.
{"formula": "IrSi", "space_group": "Pnma", "property": "electron–phonon coupling and superconductivity", "method": {"name": "An attempt at harmonic phonons and their coupling to the electrons by linear response in r²SCAN, without spin–orbit coupling", "program": "dft", "known_error": "In our tests, several metals that have been made had an imaginary phonon in PBEsol, and of the 48 that didn't, three had one in r²SCAN."}, "caution": "The crystal's structure or ground state is in some doubt; see the notes after the results.", "structure": {"cell": {"a": 5.542, "b": 3.25, "c": 6.272}, "sites": [["Ir", "4c", 0.0012, 0.25, 0.2053], ["Si", "4c", 0.1813, 0.25, 0.563]], "relaxed_in": "r²SCAN", "starting_structure": "a measured one from the Crystallography Open Database"}, "values": {"electron_phonon_coupling_lambda": null, "superconducting_temperature_K": null}, "ground_state": {"method": "r²SCAN", "program": "dft", "energy_above_hull_meV_per_atom": 0, "magnetic_order": "none"}, "notes_on_the_results": {"notes": ["No value is given. In r²SCAN it has an imaginary harmonic phonon, of 3.4i meV at q = (0, 0.2, 0.33) in the reciprocal axes of the cell that is given. The crystal may distort, or be held by its atoms' own motion, or the functional may be wrong. A mode this small can also come from too few k-points. In that phonon, Ir has 59% of the atoms' mean square displacement and Si 41%. That displacement is 61% along b and 38% along c. Of the mean square motion between Ir and its nearest neighbours (Si), 8% is along the bonds and the rest across them. The run stops at the first phonon past about 2.5i meV, so any that it hadn't reached may be more strongly imaginary. There were 3 runs, in which the phonons' mesh, the k-points and the Fermi surface's mesh stood for supercells of the following widths. At 11, 33 and 89 Å, a calculated phonon was imaginary, at 1.9i meV. At 13, 38 and 100 Å, some phonons came out imaginary between the calculated wavevectors. At 16, 33 and 98 Å, a calculated phonon was imaginary, at 3.4i meV. Spin–orbit coupling is left out, which may matter with Ir.", "The remaining notes are on the crystal's structure and ground state.", "Learned potentials relaxed some other structures of this formula and put them higher, and DFT didn't calculate them, so one may still be lower."]}, "run_times": {"this_property": ["r²SCAN single point, 2 runs (8 atoms): 7 s (90 k-points) and 16 s (792 k-points) on 4 vCPUs (AMD EPYC).", "r²SCAN relaxation (8 atoms, 320 k-points, 3 steps): 7 s on 16 vCPUs (AMD EPYC).", "r²SCAN DFPT electron–phonon coupling with its ground state, Boltzmann resistivity and Eliashberg equations, stopped early after an imaginary phonon, 3 runs (8 atoms): from 16 min (324 k-points, 12-point q-mesh) to 41 min (432 k-points, 16-point q-mesh) on 60 vCPUs (Intel Xeon), summing to 78 min.", "Together these used 78 vCPU-hours."]}}